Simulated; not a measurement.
{"stack_from_the_bottom_up": "Rh2Si-terminated RhSi(101) | about 7.5 O atoms per nm² | Rh2Si-terminated RhSi(101)", "subject": "The electrical resistance and the adhesion of a join that holds foreign atoms, such as an etch, a precursor or the air leaves, as at the floor of a via in a chip's wiring.", "series": ["Conductors on both sides of about 7.5 O atoms per nm² (what changes is the conductor)", "O between two crystals of Rh2Si-terminated RhSi(101) (what changes is its amount)", "About 7.5 foreign atoms per nm² between two crystals of Rh2Si-terminated RhSi(101) (what changes is their element)"], "method": {"structure": "Plane-wave PAW r²SCAN in our DFT code, at 0 K, with a smooth cutoff centred on 540 eV and no spin–orbit coupling. The slab has 150 atoms and 78 Å², with vacuum beyond it and a dipole correction. Its crystals share one plane lattice, at which each bulk was relaxed along the normal. Each lead's outer planes keep that bulk's spacing, and the upper ones move as one block. The rest was relaxed with 12 k-points in the plane and 0.2 eV of Gaussian smearing, without spin.", "search": "The learned potentials PET-MAD-XS and PET-MAD proposed forms, in 2,205 relaxations and short anneals. Those varied each crystal's translation and twin, the foreign atoms' places, those of a compound's unlike atoms, and the number of each lead's atoms at its face (by whole formula units), which come from or go to its bulk. The first, independent searches ended 0.00, 0.16, 0.23 and 0.39 J/m² over PET-MAD's lowest, and others went on from their forms, so a lower one may well exist. r²SCAN relaxed 12 forms, and a further search followed. It started from the given form of the same residue in IrSi, scaled and with this conductor's atoms. Searches like the first went on from there, for 360 relaxations and anneals. r²SCAN relaxed 9 new forms, and the lowest of all that kept both leads' crystals whole is given. The first searches missed it, so a lower one may well exist. The faces, their orientation and the repeat were chosen, and the foreign atoms were kept at the join and from forming a gas's molecules, so their loss wasn't tried.", "resistance": "Landauer transmission at zero bias between two semi-infinite perfect crystals, from plane-wave PAW DFT in our DFT code, in r²SCAN, PBEsol and LAK (the meta-GGA of Lebeda, Aschebrock and Kümmel), all on one structure. The junction's potential comes from a slab of 258 atoms, with about 15 Å or more of each crystal, k-points that span 38 Å or more, a Gaussian smearing of 0.1 eV and no search for lower electronic states. Each crystal's potential comes from a bulk run of its own. The plane waves fade out smoothly around 540 eV in r²SCAN, 510 eV in PBEsol and 570 eV in LAK. The conductance per area, G, is averaged over the electrons' energies at 300 K, with the atoms at rest, and is summed over 74 inequivalent k-points in r²SCAN, on a fixed mesh of 12×12. With G₁ and G₂ the perfect crystals' ballistic conductances, the specific resistance is 1/G − (1/G₁ + 1/G₂)/2, a formula that takes the arriving electrons' directions to be randomised. 1 fΩ m² is 10⁻¹⁵ Ω m².", "adhesion": "The work of separation is the least that was found for a cut at the join, with the foreign atoms free to take any place on either face, so a fast crack may need more. The leads' atoms only relax after each such move, though that can rebuild a face. None comes from or goes to the bulk on parting, so the faces keep any vacancies of the join. The potentials relaxed 820 partings, and r²SCAN their best 6. Those came from two independent searches, whose works agreed within 0.01 J/m². They tried other places for the foreign atoms only in cuts that ran among them or within about a plane of the nearest, though then from any depth, and only relaxed the other cuts. Each half keeps the stack's plane lattice, and was shaken and relaxed by r²SCAN, with no other search for reconstructions. The energies are single points with 22 k-points and 0.15 eV of smearing, extrapolated to none, each with a search for lower electronic states, which tries other magnetic orders in r²SCAN only. PBEsol and RPBE use r²SCAN's structures, scaled evenly to their own mean volume of the two leads."}, "checks_and_errors": {"resistance": "This method missed its lab check. On sharp joins of 27 pairs of elemental metals, the main method differed from the resistances measured in cold, mostly sputtered multilayers by a factor of 1.8 on average, with 16 too high, and several off by over threefold. A magnet counted by a quarter of the sum of its two spins' resistances. Without the 4 pairs that mix most in those samples the mean factor was 1.6. Where two pairs' measurements differ by over 75%, it ordered them rightly 83% of the time. Through a layer of h-BN it was many orders of magnitude under the one measurement, whose transferred sheet may not have been in clean contact. We found no usable measurement for a conducting liner, a residue or a compound's join. As a second code, SIESTA with TBtrans repeated 88 of our smaller junctions in PBEsol, on the same structures and by the same formula. Of those, 53 had a liner or residue, and 81 were drawn at random. It gave no result on 2 more. It hadn't finished 2 more. Our DFT code's whole resistance differed from SIESTA's by a median 1.9%, and by at most 17%.", "adhesion": "Works of adhesion missed our lab check, on 12 similar pairs, nearly all with Cu. Clean cells at 0 K differed from the measurements, most of which were made hot, by 99% of their size on average (10 too high).", "our_tests_of_these_stacks": "In 12 stacks, longer leads with refined k-points moved the resistance by under 4%, but by 9% through graphene. In eight, denser k-points moved the work by under 1%. The structure is far less sure. Nearly tied forms have differed twofold in resistance. In ten such joins a repeat of 1.6 to 2 times the area, with nearly the same amount, changed the resistance by a median 11% and by up to 33%. It changed the work by a median 11% and by up to 43%, except that the weakest join's doubled. Those changes include any misses of the searches. In 12 drawn at random, a search of twice the effort from another seed ended over 0.01 J/m² lower twice and higher twice, by up to 0.09 J/m² (about 4% of a typical work). ", "limits": "A join with foreign atoms is in the lowest form that was found with the conductors' faces free to rearrange, and not as a process would leave it. Leads of one conductor are aligned or twinned, so their clean join has no ordinary grain boundary and little or no resistance, whereas two conductors' has its own. The repeat is too small for wide islands. Semilocal functionals can make an oxide or a halide conduct too well."}, "layers_in_r²SCAN": {"lower RhSi": {"crystal": "MnP type", "axes_of_its_indices_A": [5.5, 3.1, 6.4], "surface_cells": 3, "principal_strains_in_the_plane_percent": [0.0, 0.0], "strain_along_the_normal_percent": 0.0}, "O": {"atoms": {"O": 6}, "atoms_per_nm2": 7.7, "range_of_their_heights_A": 1.86}, "upper RhSi": {"crystal": "MnP type", "axes_of_its_indices_A": [5.5, 3.1, 6.4], "surface_cells": 3, "principal_strains_in_the_plane_percent": [0.0, 0.0], "strain_along_the_normal_percent": 0.0, "least_angle_between_its_closest_rows_and_those_of_the_crystal_below_deg": 0, "orientation": "the lower lead's"}, "the_conductor's_atoms_at_the_join_beyond_two_perfect_faces": 0}, "resistance": {"by_method": {"r²SCAN": {"specific_resistance_fOhm_m2": 8.54, "conductance_per_fOhm_m2": 0.0712, "perfect_crystal's_ballistic_conductance_per_fOhm_m2": 0.182, "percent_of_channels_reflected": 60.8, "change_in_the_resistance_on_every_other_k_point_percent": 4.4}, "PBEsol": {"specific_resistance_fOhm_m2": 8.77, "conductance_per_fOhm_m2": 0.06998, "perfect_crystal's_ballistic_conductance_per_fOhm_m2": 0.181, "percent_of_channels_reflected": 61.4, "change_in_the_resistance_on_every_other_k_point_percent": -2.2}, "LAK": {"specific_resistance_fOhm_m2": 8.64, "conductance_per_fOhm_m2": 0.07055, "perfect_crystal's_ballistic_conductance_per_fOhm_m2": 0.181, "percent_of_channels_reflected": 60.9, "change_in_the_resistance_on_every_other_k_point_percent": 0.2}}, "range_across_methods_as_percent_of_their_mean": 2.6, "what_it_adds_to_a_via_of_10_by_10_nm_in_r²SCAN_ohm": 85.4}, "adhesion": {"the weakest cut": {"work_of_separation_J_m2": {"r²SCAN": 2.62, "PBEsol": 2.79, "RPBE": 1.92}, "O_atoms_on_each_half": {"lower": 3, "upper": 3}, "outer_layers_of_each_relaxed_half_ending_at_its_face": {"lower": "6 Rh + 6 Si (over 1.0 Å) / 7 Rh + 3 Si (over 1.1 Å) / 3 Si + 2 O / 1 O", "upper": "6 Rh + 6 Si (over 0.9 Å) / 5 Rh + 3 Si (over 0.8 Å) / 3 O + 3 Si"}, "work_functions_of_the_parted_faces_in_r²SCAN_eV": {"lower half": 4.82, "upper half": 4.37}}}, "other_low_forms": [{"r²SCAN_energy_over_the_given_form_J_m2": 0.073, "r²SCAN_specific_resistance_fOhm_m2": 7.42, "doubts": ["Some of these results are doubtful; see the notes after them."], "notes_on_the_results": {"doubts": ["In r²SCAN: a crystal's potential in the slab strays from its bulk's by over 0.15 eV somewhere, so the slab may be too short.", "In r²SCAN: a crystal has few channels. "]}}], "with_copper_for_comparison": {"Cu(111) | about 7.5 O atoms per nm² | Cu(111)": {"specific_resistance_fOhm_m2": {"r²SCAN": 1.27, "PBEsol": 1.19, "LAK": 1.32}, "work_of_separation_J_m2": {"r²SCAN": 1.55, "PBEsol": 1.49, "RPBE": 0.67}}}, "bonds_and_charges_in_r²SCAN": {"O": {"its_atoms": {"O": {"atoms": 6, "mean_bader_charge_e": -1.7}}, "their_neighbours": {"O-O": {"shortest_A": 2.45}, "O-Si": {"shortest_A": 1.61, "within_2.12_A": {"for_each_atom": 2.2, "mean_A": 1.66}}, "O-Rh": {"shortest_A": 3.07}}, "the_leads'_atoms_within_its_range_of_heights": {"Si": {"atoms": 6, "mean_bader_charge_e": 1.75}}, "the_leads'_atoms_that_it_touches_beyond_that_range": {"Si": {"atoms": 5, "mean_bader_charge_e": 1.87}}}, "the leads' deeper relaxed planes": {"lower RhSi": {"Si": {"atoms": 12, "mean_bader_charge_e": 0.85}, "Rh": {"atoms": 12, "mean_bader_charge_e": -0.79}}, "upper RhSi": {"Si": {"atoms": 12, "mean_bader_charge_e": 0.8}, "Rh": {"atoms": 12, "mean_bader_charge_e": -0.83}}}, "net_bader_charge_e_per_nm2": {"O": -13.0}}, "notes": ["The given form has as many of the conductor's atoms as two perfect faces. ", "From the bottom up, the repeat's layers of atoms around the O are 6 Rh + 6 Si (over 0.9 Å) / 3 Si + 1 Rh / 11 Rh + 9 Si + 6 O (over 3.7 Å) / 6 Rh + 6 Si (over 0.7 Å), with 1.4, 2.4 and 3.3 Å between their mean heights. The plane there that the fewest bonds between the leads' atoms cross has 54% as many as in the lower crystal, counting a bond as fading from 2.48 to 2.77 Å.", "In r²SCAN, PBEsol and LAK: a crystal's potential in the slab strays from its bulk's by over 0.15 eV somewhere, so the slab may be too short.", "In r²SCAN, PBEsol and LAK: a crystal has few channels. ", "r²SCAN found moments of up to 0.3 μB in the upper half, counting the slab's far faces. The other methods' single points lost them, so those moments may be an artefact of r²SCAN."], "structure": {"about": "The relaxed slab. Its first 36 atoms and its next 36 are perfect crystal, which the lower and the upper lead continue.", "cell_A": [[8.9986, 0.0, 0.0], [-3.1828, 8.7059, 0.0], [0.0, 0.0, 40.0]], "atoms_A": [["Si", 4.548, 8.242, 11.407], ["Si", 6.669, 2.438, 11.407], ["Si", 5.608, 5.34, 11.407], ["Si", 1.093, 6.979, 10.931], ["Si", 3.215, 1.175, 10.931], ["Si", 2.154, 4.077, 10.931], ["Rh", 3.346, 6.158, 10.702], ["Rh", 5.468, 0.354, 10.702], ["Rh", 4.407, 3.256, 10.702], ["Rh", -1.167, 6.153, 10.685], ["Rh", 0.955, 0.349, 10.685], ["Rh", -0.106, 3.251, 10.685], ["Rh", 1.209, 5.377, 9.007], ["Rh", 0.148, 8.279, 9.007], ["Rh", 2.27, 2.475, 9.007], ["Rh", 5.694, 5.372, 8.989], ["Rh", 4.633, 8.273, 8.989], ["Rh", 6.755, 2.47, 8.989], ["Si", -1.051, 4.55, 8.76], ["Si", -2.112, 7.452, 8.76], ["Si", 0.01, 1.648, 8.76], ["Si", 4.493, 3.287, 8.284], ["Si", 3.432, 6.189, 8.284], ["Si", 5.554, 0.385, 8.284], ["Si", 1.131, 6.993, 7.222], ["Si", 3.253, 1.189, 7.222], ["Si", 2.192, 4.091, 7.222], ["Si", 6.675, 5.73, 6.746], ["Si", 5.614, 8.632, 6.746], ["Si", 7.736, 2.828, 6.746], ["Rh", -0.07, 4.909, 6.517], ["Rh", -1.131, 7.811, 6.517], ["Rh", 0.991, 2.007, 6.517], ["Rh", 4.415, 4.904, 6.5], ["Rh", 3.354, 7.806, 6.5], ["Rh", 5.476, 2.002, 6.5], ["Si", 1.782, 2.267, 25.997], ["Si", 0.721, 5.169, 25.997], ["Si", -0.34, 8.071, 25.997], ["Si", 5.237, 3.53, 26.473], ["Si", 4.176, 6.432, 26.473], ["Si", 6.297, 0.628, 26.473], ["Rh", 2.983, 4.351, 26.702], ["Rh", 1.922, 7.253, 26.702], ["Rh", 4.044, 1.449, 26.702], ["Rh", -1.502, 4.356, 26.72], ["Rh", -2.563, 7.258, 26.72], ["Rh", -0.441, 1.454, 26.72], ["Rh", 5.121, 5.133, 28.397], ["Rh", 4.06, 8.034, 28.397], ["Rh", 6.182, 2.231, 28.397], ["Rh", 0.635, 5.138, 28.415], ["Rh", -0.425, 8.04, 28.415], ["Rh", 1.696, 2.236, 28.415], ["Si", -1.618, 5.959, 28.644], ["Si", 0.504, 0.155, 28.644], ["Si", -0.557, 3.057, 28.644], ["Si", 1.837, 7.222, 29.12], ["Si", 3.959, 1.418, 29.12], ["Si", 2.898, 4.32, 29.12], ["Si", 5.198, 3.516, 30.182], ["Si", 4.137, 6.418, 30.182], ["Si", 6.259, 0.614, 30.182], ["Si", -0.346, 4.779, 30.658], ["Si", -1.407, 7.681, 30.658], ["Si", 0.715, 1.877, 30.658], ["Rh", 6.4, 5.6, 30.887], ["Rh", 5.339, 8.502, 30.887], ["Rh", 7.46, 2.698, 30.887], ["Rh", 1.914, 5.605, 30.904], ["Rh", 0.854, 8.507, 30.904], ["Rh", 2.975, 2.703, 30.904], ["Rh", -0.703, 7.719, 17.403], ["Rh", 1.218, 2.318, 17.398], ["Rh", 7.613, 3.069, 17.213], ["Rh", 0.367, 5.089, 17.4], ["Rh", 6.631, 5.602, 17.248], ["Si", 1.379, 3.832, 19.226], ["Si", 7.292, 1.268, 18.643], ["Si", 5.832, 3.605, 18.55], ["Si", 2.449, 5.778, 16.568], ["Si", 3.382, 2.951, 16.657], ["Si", 2.079, 0.778, 15.695], ["Si", 1.081, 3.744, 15.507], ["Si", 0.138, 6.553, 15.503], ["Si", 4.651, 8.135, 15.107], ["Si", 6.584, 2.6, 15.115], ["Si", 5.546, 5.297, 15.211], ["Rh", -2.117, 7.333, 14.881], ["Rh", -0.111, 1.667, 14.914], ["Rh", -1.099, 4.596, 14.816], ["Rh", 2.347, 7.334, 14.823], ["Rh", 4.324, 1.71, 14.889], ["Rh", 3.343, 4.493, 14.835], ["Rh", 4.667, 6.6, 13.195], ["Rh", 6.734, 0.836, 13.222], ["Rh", 5.682, 3.747, 13.191], ["Rh", 0.148, 6.616, 13.129], ["Rh", 2.2, 0.833, 13.206], ["Rh", 1.169, 3.718, 13.134], ["Si", 2.389, 5.791, 12.909], ["Si", 4.464, 0.016, 12.956], ["Si", 3.419, 2.887, 12.918], ["Si", -1.095, 4.536, 12.445], ["Si", -2.128, 7.444, 12.487], ["Si", -0.037, 1.63, 12.498], ["Rh", -0.457, 4.79, 20.209], ["Rh", 5.898, 5.455, 20.039], ["Rh", 5.0, 8.256, 20.047], ["Rh", -1.373, 7.516, 20.248], ["Rh", 0.408, 1.962, 20.172], ["Si", 4.863, 6.68, 18.24], ["Si", 0.474, 6.679, 19.183], ["Si", 3.861, 4.664, 20.867], ["Si", 2.893, 7.61, 20.814], ["Si", 4.667, 1.633, 20.703], ["Si", 7.462, 1.031, 21.852], ["Si", 6.291, 3.934, 21.864], ["Si", 5.196, 6.779, 21.913], ["Si", 1.765, 2.296, 22.208], ["Si", 0.737, 5.192, 22.21], ["Si", -0.233, 8.067, 22.237], ["Rh", -0.605, 3.102, 22.545], ["Rh", -1.582, 5.976, 22.57], ["Rh", 0.653, 0.154, 22.496], ["Rh", 4.086, 3.021, 22.489], ["Rh", 2.951, 6.024, 22.577], ["Rh", 5.177, 0.249, 22.495], ["Rh", 1.685, 3.87, 24.168], ["Rh", 0.634, 6.795, 24.199], ["Rh", 2.769, 0.971, 24.2], ["Rh", 6.179, 3.911, 24.267], ["Rh", 5.148, 6.793, 24.274], ["Rh", 7.309, 0.954, 24.252], ["Si", 3.94, 4.702, 24.469], ["Si", 2.896, 7.616, 24.492], ["Si", 5.045, 1.803, 24.485], ["Si", -1.574, 5.979, 24.944], ["Si", 0.565, 0.17, 24.915], ["Si", -0.526, 3.07, 24.931], ["O", 4.389, 3.265, 17.874], ["O", 3.406, 6.157, 17.801], ["O", 1.907, 7.329, 19.554], ["O", 5.931, 2.102, 19.589], ["O", 3.615, 1.292, 19.536], ["Si", 2.142, 0.796, 19.05], ["Rh", 5.752, 8.55, 17.249], ["Si", 1.198, 8.656, 16.513], ["Rh", 6.484, 0.736, 16.458], ["O", 2.838, 4.349, 19.658]]}, "run_times": ["r²SCAN relaxation of a bulk crystal, in our DFT code (8 atoms): 45 s on 16 vCPUs (Intel Xeon).", "r²SCAN relaxation of the bulk crystals on their common plane lattice, in our DFT code (8 atoms): 103 s on 16 vCPUs (Intel Xeon).", "search for the stack's forms with the learned potentials PET-MAD-XS and PET-MAD, 9 runs (146 to 156 atoms): 1,656 to 7,076 s each on 16 vCPUs (AMD EPYC, Intel Xeon).", "r²SCAN relaxation of the stack, in our DFT code, 20 runs (144 to 150 atoms): 25 to 83 s each on one H100.", "r²SCAN single point of a strained bulk crystal, in our DFT code (8 atoms): 200 s on 16 vCPUs (Intel Xeon).", "r²SCAN single point, in our DFT code, 6 runs (74 to 150 atoms): 153 to 182 s each on one H100.", "search for the weakest cut with the learned potentials PET-MAD-XS and PET-MAD, 2 runs (150 atoms): 353 to 591 s each on 16 vCPUs (AMD EPYC, Intel Xeon).", "r²SCAN relaxation of one of the parted halves, in our DFT code, 12 runs (73 to 77 atoms): 13 to 20 s each on one H100.", "r²SCAN single point, in our DFT code (76 atoms): 5,185 s on 16 vCPUs (AMD EPYC 9755).", "PBEsol relaxation of a bulk crystal, in our DFT code (8 atoms): 29 s on 16 vCPUs (AMD EPYC 9755).", "PBEsol single point, in our DFT code, 2 runs (74 to 76 atoms): 488 to 1,197 s each on 16 vCPUs (AMD EPYC 9755, Intel Xeon).", "RPBE relaxation of a bulk crystal, in our DFT code (8 atoms): 48 s on 16 vCPUs (AMD EPYC).", "RPBE single point, in our DFT code, 2 runs (74 to 76 atoms): 790 to 1,077 s each on 16 vCPUs (AMD EPYC 9755, Intel Xeon).", "r²SCAN single point, in our DFT code, in which at least one calculation stopped for want of memory: 3,860 s on 16 vCPUs (AMD EPYC).", "PBEsol single point, in our DFT code, 2 runs (146 to 150 atoms): 43 to 45 s each on one H100.", "RPBE single point, in our DFT code, 2 runs (146 to 150 atoms): 43 to 44 s each on one H100.", "r²SCAN transmission in our DFT code, 3 runs (254 to 258 atoms): 144 to 149 s each on one H100.", "PBEsol transmission in our DFT code, 2 runs (254 to 258 atoms): 130 to 142 s each on one H100.", "LAK transmission in our DFT code, 3 runs (254 to 258 atoms): 165 to 690 s each on one H100.", "PBEsol single point of a strained bulk crystal, in our DFT code (8 atoms): 92 s on 16 vCPUs (AMD EPYC 9755).", "RPBE single point of a strained bulk crystal, in our DFT code (8 atoms): 52 s on 16 vCPUs (AMD EPYC)."]}